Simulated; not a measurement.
{"formula": "MoPO4", "space_group": "Cmcm", "property": "phonon spectrum", "method": {"name": "harmonic phonons by finite displacements in r²SCAN+U", "program": "The DFT code for the forces and phonopy 4.13 for the interpolation, with our own scripts for the force constants and sums", "known_error": "In our tests of r²SCAN on magnetic insulators, mostly with a U, the highest optical frequency at Γ, without any longitudinal shift, was typically 1% from the measured one and at worst 35% (17 crystals), and the entropy, which lacks the spins' part, up to 22% too low (4)."}, "notes": ["The force constants are from frozen waves at 8 distinct wavevectors, on a superlattice that is at least 9 Å across.", "Its magnetic state has less symmetry than its space group, as has any distortion that comes with it, which can split modes, and where it makes two kinds of one named point, the softer is listed.", "The LO–TO splitting is from Born charges and ε∞ found by perturbation theory with PBEsol+U, on the crystal as relaxed in PBEsol+U, with a U of 4.38 eV on Mo, so the longitudinal modes and the highest frequency are less sure than the rest.", "On a superlattice under 10 Å across the displacements may be off by 5% or more, since it has few of the long waves on which they rest.", "The sums over the modes are given whether or not the crystal survives to each temperature, and leave out anharmonicity, thermal expansion and the spins' part.", "An instability between the calculated wavevectors could be missed, as could a weak one to a uniform strain.", "The Debye temperature is that of a Debye spectrum with the same mean frequency, and can lie far from the usual one, which rests on the sound waves.", "The dispersion's lines are in the reciprocal axes of the conventional cell, and run from Γ up to the wave that doubles the primitive cell. A point with * is interpolated, which is least sure for the lowest branches, and can make a real mode imaginary. At ζ = 0 the longitudinal modes have their shift for that direction. On a superlattice under 10 Å across, a low mode with * can be off by half or more, as one was in our test of HfVGe. The moments make some equivalent directions unlike. Each line is only one of those, and its indices don't say which.", "Wavevectors q are in the reciprocal axes of the conventional cell. After ≡ comes the shortest equivalent one.", "The remaining notes are on the crystal's structure and ground state.", "The gap in r²SCAN+U may be too narrow, but a U on Mo or W can also open a gap in a crystal that is really a metal.", "r²SCAN+U can choose the wrong magnetic order, or give one to a crystal that really has none."], "caution": "The crystal's structure or ground state is in some doubt; see the notes after the results.", "structure": {"cell": {"a": 5.301, "b": 8.093, "c": 6.625}, "sites": [["Mo", "4a", 0, 0, 0], ["P", "4c", 0, 0.352, 0.25], ["O", "8f", 0, 0.2538, 0.0567], ["O", "8g", 0.2401, 0.4667, 0.25]], "relaxed_in": "r²SCAN+U (U = 2.7 eV on Mo)", "starting_structure": "a calculated one from the Alexandria database"}, "values": {"has_imaginary_modes": false, "highest_frequency_cm-1": 1207, "optical_frequencies_at_gamma_cm-1": [161, 166, 182, 184, 212, 215, 245, 260, 266, 282, 326, 335, 349, 405, 426, 441, 463, 480, 509, 536, 538, 541, 544, 650, 683, 878, 906, 911, 937, 1060, 1079, 1120, 1207], "frequencies_at_zone_boundary_cm-1": {"q = (1, 0, 0) ≡ (0, 1, 0)": [92, 100, 163, 168, 169, 177, 186, 201, 203, 245, 254, 255, 279, 283, 330, 333, 381, 400, 460, 476, 498, 502, 514, 560, 562, 563, 671, 678, 884, 913, 940, 953, 1066, 1146, 1160, 1168], "q = (1/2, 1/2, 0)": [99, 119, 128, 159, 162, 194, 210, 218, 224, 248, 248, 283, 296, 303, 305, 343, 373, 394, 446, 458, 501, 533, 541, 541, 544, 571, 649, 674, 894, 918, 920, 999, 1061, 1132, 1135, 1181], "q = (0, 0, 1/2)": [100, 100, 118, 118, 135, 135, 180, 180, 246, 246, 280, 280, 312, 312, 320, 320, 442, 442, 456, 456, 495, 495, 536, 536, 542, 542, 687, 687, 893, 893, 924, 924, 1069, 1069, 1204, 1204], "q = (1, 0, 1/2) ≡ (0, 1, 1/2)": [106, 106, 159, 159, 180, 180, 189, 189, 208, 208, 272, 272, 286, 286, 320, 320, 393, 393, 475, 475, 494, 494, 541, 541, 557, 557, 676, 676, 899, 899, 945, 945, 1099, 1099, 1165, 1165], "q = (1/2, 1/2, 1/2)": [114, 114, 149, 149, 171, 171, 214, 214, 236, 236, 276, 276, 295, 295, 312, 312, 392, 392, 453, 453, 520, 520, 540, 540, 553, 553, 664, 664, 915, 915, 949, 949, 1070, 1070, 1176, 1176]}, "dispersion_cm-1": {"(ζ, 0, 0)": {"ζ = 0": [0, 0, 0, 161, 166, 182, 192, 212, 215, 245, 260, 266, 282, 335, 349, 374, 405, 426, 441, 463, 480, 509, 536, 541, 544, 546, 650, 683, 906, 911, 937, 1050, 1060, 1079, 1120, 1207], "ζ = 1/2*": [118, 125, 129, 162, 189, 198, 199, 202, 228, 236, 273, 291, 294, 295, 298, 331, 352, 410, 443, 465, 500, 526, 529, 542, 556, 570, 652, 671, 900, 911, 930, 1021, 1055, 1112, 1132, 1184], "ζ = 1": [92, 100, 163, 168, 169, 177, 186, 201, 203, 245, 254, 255, 279, 283, 330, 333, 381, 400, 460, 476, 498, 502, 514, 560, 562, 563, 671, 678, 884, 913, 940, 953, 1066, 1146, 1160, 1168]}, "(0, ζ, 0)": {"ζ = 0": [0, 0, 0, 161, 166, 182, 184, 212, 215, 245, 260, 270, 282, 326, 335, 368, 405, 426, 441, 480, 495, 509, 536, 538, 544, 565, 650, 683, 878, 906, 937, 939, 1079, 1120, 1169, 1207], "ζ = 1/2*": [67, 71, 104, 154, 174, 180, 186, 209, 226, 228, 247, 275, 281, 320, 323, 335, 382, 421, 462, 483, 485, 507, 508, 552, 564, 566, 657, 684, 887, 904, 937, 949, 1065, 1132, 1172, 1188], "ζ = 1": [92, 100, 163, 168, 169, 177, 186, 201, 203, 245, 254, 255, 279, 283, 330, 333, 381, 400, 460, 476, 498, 502, 514, 560, 562, 563, 671, 678, 884, 913, 940, 953, 1066, 1146, 1160, 1168]}, "(0, 0, ζ)": {"ζ = 0": [0, 0, 0, 161, 166, 182, 184, 212, 215, 258, 260, 266, 282, 326, 335, 349, 426, 441, 453, 463, 480, 509, 536, 538, 541, 544, 683, 688, 878, 906, 911, 937, 1060, 1079, 1194, 1207], "ζ = 1/4*": [52, 61, 74, 143, 162, 163, 181, 191, 243, 249, 256, 282, 297, 311, 334, 337, 434, 442, 453, 460, 484, 505, 536, 537, 541, 543, 684, 688, 883, 902, 915, 933, 1063, 1075, 1198, 1206], "ζ = 1/2": [100, 100, 118, 118, 135, 135, 180, 180, 246, 246, 280, 280, 312, 312, 320, 320, 442, 442, 456, 456, 495, 495, 536, 536, 542, 542, 687, 687, 893, 893, 924, 924, 1069, 1069, 1204, 1204]}}, "density_of_states": {"bin_width_cm-1": 100, "percent_of_modes": [3, 16, 18, 11, 9, 16, 6, 0, 1, 9, 4, 7, 0]}, "mean_frequency_cm-1": 499, "mean_frequency_by_element_cm-1": {"Mo": 221, "P": 647, "O": 531}, "debye_temperature_of_the_mean_frequency_K": 957, "widest_gap_cm-1": 188, "branch_groups": [{"branches": 26, "range_cm-1": [0, 578], "kinetic_energy_percent": {"O": 65, "Mo": 23, "P": 12}}, {"branches": 2, "range_cm-1": [649, 690], "kinetic_energy_percent": {"O": 79, "P": 18}}, {"branches": 8, "range_cm-1": [878, 1207], "kinetic_energy_percent": {"O": 70, "P": 30}}], "zero_point_energy_meV_per_atom": 92.7, "vibrational_free_energy_meV_per_atom": {"50 K": 93, "100 K": 92, "200 K": 85, "298 K": 73, "600 K": 4, "1000 K": -138}, "vibrational_entropy_J_per_K_mol_atoms": {"50 K": 0.6, "100 K": 3.1, "200 K": 9.2, "298 K": 14.8, "600 K": 28.2, "1000 K": 39.7}, "isochoric_heat_capacity_J_per_K_mol_atoms": {"50 K": 1.7, "100 K": 5.8, "200 K": 12.2, "298 K": 16.1, "600 K": 21.5, "1000 K": 23.5}, "isochoric_specific_heat_at_298_K_J_per_g_K": 0.506, "mean_on_site_force_constant_N_per_m": {"Mo": 355, "P": 1004, "O": 356}, "rms_displacement_along_one_axis_at_298_K_Å": {"Mo": 0.06, "P": 0.061, "O": 0.081}, "rms_displacement_along_one_axis_at_0_K_Å": {"Mo": 0.032, "P": 0.038, "O": 0.054}, "rms_displacement_by_axis_at_298_K_Å": {"Mo": {"a": 0.06, "b": 0.063, "c": 0.058}, "P": {"a": 0.057, "b": 0.06, "c": 0.067}, "O": {"a": 0.081, "b": 0.081, "c": 0.079}}}, "ground_state": {"method": "r²SCAN+U", "program": "dft", "energy_above_hull_meV_per_atom": 0, "magnetic_order": "antiferromagnetic"}, "notes_on_the_results": {"notes": ["The optical frequencies at Γ are without the shift of the longitudinal modes, which takes none above the highest.", "The zone's boundary is listed only where a wave doubles the cell. The softest mode there has 71% of its kinetic energy on Mo and 26% on O. Mo moves furthest.", "The forces are those of its calculated antiferromagnetic order at 0 K.", "The remaining notes are on the crystal's structure and ground state.", "Learned potentials relaxed some other structures of this formula and put them higher, and DFT didn't calculate them, so one may still be lower.", "The lowest calculated mixture of competing phases rests on the fitted energy of Mo, with which that metal's compounds are usually off by 0.1 eV for each of its atoms, and seldom by over 0.3. Alloys and other metal-rich compounds of Mo are left out in r²SCAN+U, and one of them might lower the mixture.", "A U works against bonds between atoms of Mo or W, and favours moments in their place. In this crystal, atoms of Mo or W have moments, and their polyhedra share edges or faces. Not all such neighbours really bond. But if these do, their moments, their couplings and the gap may be false, and a form with shorter bonds may be more stable. An oxide may also seem much more stable than it is: of 36 with such moments, the U lowered the energy above the hull in 28, and by over 100 meV per atom in 11."]}, "run_times": {"this_property": ["r²SCAN+U single point, 99 runs (spin-polarised): from 9 s (24 atoms, 48 k-points) to 38 s (48 atoms, 24 k-points) on 16 vCPUs, summing to 38 min.", "PBEsol+U single point (24 atoms, 36 k-points, spin-polarised): 16 s on 4 vCPUs (AMD EPYC).", "PBEsol+U single point (24 atoms, 144 k-points, spin-polarised): 14 s on 16 vCPUs (AMD EPYC).", "PBEsol+U relaxation (24 atoms, 36 k-points, spin-polarised, 6 steps): 12 s on 16 vCPUs (AMD EPYC).", "PBEsol+U single point with band energies, 2 runs (24 atoms, 144 k-points, spin-polarised): 17 s (bands at 17 k-points) and 26 s (bands at 95 k-points) on 16 vCPUs (AMD EPYC).", "PBEsol+U DFPT permittivity and Born charges with their ground state (24 atoms, 36 k-points, further k-points of its own for the field's response, spin-polarised): 31 s on 16 vCPUs (AMD EPYC).", "phonopy, phonon spectrum and thermal properties from given force constants (12 atoms): 5 s on 4 vCPUs (AMD EPYC).", "phonopy, phonon density of states from given force constants (12 atoms): 3 s on 4 vCPUs (AMD EPYC).", "phonopy, phonon dispersion from given force constants (12 atoms): 2 s on 4 vCPUs (AMD EPYC).", "Together these used 11 vCPU-hours."]}}